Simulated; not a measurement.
{"formula": "LiTl3Te2S6", "space_group": "C2/m", "property": "electric field gradients and quadrupole couplings", "method": {"name": "r²SCAN", "program": "dft", "known_error": "In our tests on 74 crystals, 83 quadrupole couplings of various elements lay typically 10% from the measured ones, and within 25% four times in five, though small ones can be far off."}, "notes": ["The gradients are for atoms at rest. Vzz is the tensor's principal value of largest size. A coupling is the size of eQVzz/h, for the isotope's tabulated quadrupole moment Q (Stone, IAEA, INDC(NDS)-0833, 2021). A site's number counts its element's sites in the structure's order.", "Spin–orbit coupling is left out, which can move the gradients at and beside Tl and Te. In our tests it moved some heavy elements' by next to nothing, and Bi's in Bi₂Se₃ by over half.", "We haven't compared a gradient at Tl1 and Tl2 with measurement, so the known error doesn't cover it.", "The remaining notes are on the crystal's structure and ground state.", "The ground state's two gaps alone don't show whether spin–orbit coupling has inverted the bands.", "With spin–orbit coupling a gap in r²SCAN is usually too narrow, unless the bands are inverted, so it needn't be nearer the real one than the gap without."], "caution": "The crystal's structure or ground state is in some doubt; see the notes after the results.", "structure": {"cell": {"a": 6.817, "b": 11.761, "c": 7.676, "beta": 106.51}, "sites": [["Li", "2a", 0, 0, 0], ["Tl", "2d", 0, 0.5, 0.5], ["Tl", "4h", 0, 0.1605, 0.5], ["Te", "4g", 0, 0.3342, 0], ["S", "4i", 0.2743, 0, 0.8116], ["S", "8j", 0.2398, 0.1705, 0.206]], "relaxed_in": "r²SCAN", "starting_structure": "a calculated one from the Alexandria database"}, "values": {"sites": {"Li": {"Vzz_1e21_V_per_m2": -0.035, "asymmetry": 0.32, "Vzz_axis": "at 17° to its shortest bond (to S)", "isotope": "7Li", "quadrupole_coupling_size_MHz": 0.034, "highest_NQR_line_MHz": 0.017}, "Tl1": {"Vzz_1e21_V_per_m2": -9.27, "asymmetry": 0.27}, "Tl2": {"Vzz_1e21_V_per_m2": -8.84, "asymmetry": 0.06}, "Te": {"Vzz_1e21_V_per_m2": -2.59, "asymmetry": 0.27}, "S1": {"Vzz_1e21_V_per_m2": -12.1, "asymmetry": 0.26, "isotope": "33S", "quadrupole_coupling_size_MHz": 20.3, "highest_NQR_line_MHz": 10.3}, "S2": {"Vzz_1e21_V_per_m2": -10.8, "asymmetry": 0.17, "isotope": "33S", "quadrupole_coupling_size_MHz": 18.1, "highest_NQR_line_MHz": 9.08}}}, "ground_state": {"method": "r²SCAN", "program": "dft", "energy_above_hull_meV_per_atom": 55, "magnetic_order": "none"}, "notes_on_the_results": {"notes": ["The remaining notes are on the crystal's structure and ground state.", "In r²SCAN, a gap as narrow as this crystal's is often half the real one, or less."]}, "run_times": {"this_property": ["r²SCAN single point with electric field gradients (12 atoms, 160 k-points): 35 s on 4 vCPUs (Intel Xeon)."]}}